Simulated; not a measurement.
{"formula": "Au2(Se2O5)(SeO3)2", "space_group": "C2/c", "property": "point defect", "of": {"defect": "Cl on O's site", "site": ["O", "8f", 0.1285, 0.0451, 0.7537]}, "method": {"name": "r²SCAN supercell at one k-point, searched from several starting structures in PBEsol, relaxed in VASP, given its energies by single points in our DFT code, corrected for its size, and set against HSE06's band edges", "program": "VASP 6.6.1 for the supercells' structures, with our DFT code for their energies, our DFT code for the band edges and the permittivity, and pydefect 0.10.1 for the correction", "known_error": "Twenty donors' levels were 0.15 eV from measured ones on average, but the seven deeper than 0.1 eV were 0.4 off and the worst 1.4; formation energies were 0.5 eV off for Schottky and Frenkel pairs, nearly all in halides, and a like calculation of neutral oxygen vacancies was 0.8 eV off. All those tests but the oxygen vacancies' had VASP's energies for the supercells, and not our DFT code's. The cells weren't relaxed again in our DFT code, which would usually change the energies only slightly."}, "notes": ["The remaining notes are on the crystal's structure and ground state.", "In our tests on compounds of Rh, Ir, Pd, Pt or Au with oxygen or a halogen, the gap in r²SCAN was typically 30 to 50% narrower than HSE06's, which may itself be too wide."], "caution": "Some of these results are doubtful; see the notes after them.", "structure": {"cell": {"a": 20.503, "b": 4.189, "c": 13.412, "beta": 115.25}, "sites": [["Au", "4a", 0, 0, 0], ["Au", "4c", 0.25, 0.25, 0], ["Se", "8f", 0.0757, 0.2509, 0.2486], ["Se", "8f", 0.1675, 0.2377, 0.5877], ["O", "4e", 0, 0.0173, 0.25], ["O", "8f", 0.0342, 0.3575, 0.1096], ["O", "8f", 0.0966, 0.0102, 0.499], ["O", "8f", 0.1285, 0.0451, 0.7537], ["O", "8f", 0.1772, 0.4122, 0.4777], ["O", "8f", 0.2337, 0.0501, 0.1243]], "relaxed_in": "r²SCAN", "starting_structure": "a measured one from the Crystallography Open Database"}, "values": {"host_band_gap_eV": 2.98, "stable_charges": [1, 0], "further_charges_may_be_stable": true, "transition_levels": [{"charges": "+1/0", "above_valence_band_eV": null, "below_conduction_band_eV": null}], "formation_energy_with_fermi_level_at_valence_band_top_eV": {"+1": -0.17, "0": null, "-1": 5.07}, "formation_energy_with_fermi_level_in_mid_gap_eV": 1.32, "growth_for_these_energies": {"chemical_potentials_from_elements_at_0_K_eV": {"Cl": -1.2, "O": -0.44}, "in_equilibrium_with": ["elemental Au", "Cl₂ gas at 1000 K and 1 bar", "solid SeO₂ from the Materials Project"]}, "unpaired_electrons": {"+1": 0, "0": 1}}, "ground_state": {"method": "r²SCAN", "program": "our DFT code", "energy_above_hull_meV_per_atom": 0, "magnetic_order": "none"}, "notes_on_the_results": {"notes": ["Charges from +1 to −1 were calculated, in a supercell of 102 atoms whose images lie 12.0 Å apart. There, at one mean-value k-point, away from Γ, VASP relaxed 13 defect structures with PBEsol, and then, with r²SCAN, the best at each charge that the defect held. A relaxation stops, often at its first step in the second functional, once it is predicted to gain under 4 meV more in the first or 8 meV in the second, and that gain is counted. One that runs out of steps may have up to 50 meV left. The size correction (after Kumagai and Oba) uses a static permittivity of 5.4 to 10.7 by axis. Of three sites it is on the one that is lowest at a charge of +1, by 0.11 and 0.89 eV in PBEsol. Its other charges were started only there, and on another site its levels may differ. Of the six sites that O has, only three were calculated.", "Aligned by the mean electrostatic potential, HSE06's valence-band top lies 0.64 eV below r²SCAN's, and its conduction-band bottom 0.46 eV above r²SCAN's, whose gap is 1.88 eV with the supercell's settings. These values leave out spin–orbit coupling, which widens the ground state's gap by 0.05 eV. Unless it is said below, a deep level stays put while those edges move, so its depth changes by that edge's shift.", "The formation energies and levels are from single points in our DFT code with r²SCAN, at the same k-point, on the structures that VASP relaxed: the perfect cell's and the defect's at charges of +1, 0 and −1, and also as the trapped electron distorts it. The elements' energies are our DFT code's too, as the chemical potentials are. The structures, the spins, the orbitals that decide which states count and the relaxation that follows a capture are VASP's. So are r²SCAN's own gap and band edges above.", "It isn't known whether the defect can turn negative.", "At a charge of +1, it has 1 Se at 2.17 Å, where O had 1 Se at 1.63 Å, and lies 0.3 Å off the site. At a charge of 0 the defect has the localised electron. 44% of its orbital is on one Au, with 37% in all on four O nearby. The Au's 4 bonds to O, of 1.98 to 2.05 Å, lengthen by between 0.08 and 0.17 Å.", "At a charge of −1 it or the atoms near it can rearrange, but the best such structure that was found misses being stable by 0.34 eV where it comes nearest: it has 3 Se at 2.58 to 2.94 Å, 4 O at 2.84 to 3.11 Å and 1 Au at 3.14 Å, where O had 2 Se at 1.63 to 2.79 Å, 1 O at 2.67 Å and 1 Au at 3.29 Å, and lies 1.2 Å off the site, and 2 O atoms have moved 0.7 Å away from the defect's site.", "By these energies the crystal can't form from O₂ at 1000 K and 1 bar (−1.10 eV for O), so the growth that needs the least of that gas is taken, whether or not it is the best.", "The following capture's numbers are only for information, and aren't settled, since the energy of one of its two charges isn't. At a charge of 0 the defect can capture a hole from the valence-band top, which frees 1.92 eV. The atoms then move, by 2.6 amu^½ Å in mass-weighted distance, and give 0.66 eV to phonons, so the emission peaks at 1.26 eV. Of that relaxation, 0.14 eV is the correction for the cell's size, mostly for the ions' polarisation beyond it. The motion and its forces are only those within the cell. By the forces that set off that motion, the phonons' mean energy is 65 meV, and so the Huang–Rhys factor is 10. That makes the band 0.49 eV wide at half its height in the cold, and 0.53 eV at 300 K. The two states' parabolas cross 0.60 eV up, which is the classical barrier to capture without light. Any error in HSE06's gap passes into these energies.", "At a charge of 0 the electron is loosely trapped. In our tests such ones came out up to 1.1 eV deeper than in HSE06, so that charge's energy and levels aren't settled.", "These numbers aren't settled, and are only for information. With the Fermi level at the valence-band top, the formation energy came out at 1.75 eV at a charge of 0. A localised carrier's energy is from an orbital of the distorted cell without it, and moves with its band edge from r²SCAN to HSE06. Counted from the valence-band top, the runs put the level (+1/0) at 1.92 eV.", "With the Fermi level less than 0.17 eV above the valence-band top its energy is below zero, so it would form until it had pushed the Fermi level back.", "Only the nearest neighbours are listed, so longer bonds may be left out. HSE06 often makes so wide a gap too narrow, by a few tenths of an eV or, in the widest, by over 2 eV, so levels may lie further from one edge or both than is given, and one just inside the true gap may be missed. The edges' error also passes into the formation energies of charged states, and of those with a shallow or localised carrier."]}, "run_times": {"this_property": ["Our DFT code, r²SCAN single point (34 atoms, 24 k-points): 18 s on 4 vCPUs (AMD EPYC).", "Our DFT code, HSE06 single point with band energies (34 atoms, 24 k-points, bands at 3 k-points): 4.2 min on 32 vCPUs (AMD EPYC).", "Our DFT code, r²SCAN single point with band energies (34 atoms, 48 k-points, bands at 4 k-points): 16 s on 16 vCPUs (AMD EPYC).", "Our DFT code, r²SCAN DFPT Γ-point phonons, permittivity and Born charges with their ground state (34 atoms, 40 k-points, further k-points of its own for the field's response): 3.6 min on 16 vCPUs (AMD EPYC).", "pydefect, finite-size charge corrections, 19 runs: 2 to 4 s each on 4 vCPUs (AMD EPYC), summing to 50 s.", "Our DFT code, r²SCAN single point, 5 runs (102 atoms, 1 k-point): from 38 s to 2.1 min (spin-polarised) on 4 vCPUs (Intel Xeon), summing to 6.2 min.", "Our DFT code, r²SCAN single point with band energies (34 atoms, 48 k-points, bands at 13 k-points): 70 s on 4 vCPUs (Intel Xeon).", "Its runs, timed or not, include those on the perfect crystal, and any on an element, but not those behind its hull of competing phases."]}}